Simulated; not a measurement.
{"formula": "HfMnRh2", "space_group": "P4/mmm", "property": "relaxed structure and formation energy", "method": {"name": "r²SCAN", "program": "dft", "known_error": "On magnetic metals in our tests, it missed measured formation enthalpies by 0.08 eV per atom and volumes by 2% on average. Its competing phases and elements may have used any of our builds. Put on one zero, their energies agreed within 0.13 meV per atom in nine of ten, but about one magnetic run in fifty ended in another state."}, "notes": ["A learned potential took the relaxation's first steps, and DFT finished it. No distortion of lower symmetry was looked for, except any that an order of spins or orbitals brings, so the crystal may be unstable against one.", "The values with spin–orbit coupling rest on a further run, with no atom moved and the spins started along c. All the others leave it out.", "The hull is built from a list of measured and predicted phases of these elements, in the same method. Most of those were relaxed by a learned potential and then loosely by DFT, which in a few left the potential's cell as it was.", "In our tests the cohesive energies of 22 transition metals missed by 0.4 eV per atom on average, and a compound carries its elements' errors in proportion.", "The states at the Fermi level are averaged over about 0.1 eV.", "The formation energy is relative to hcp Hf, antiferromagnetic δ-Mn (lower in r²SCAN than its usual form) and fcc Rh.", "r²SCAN can give a metal moments that are too large, or that the real one lacks, and can choose the wrong order."], "values": {"formation_energy_eV_per_atom": -0.794, "energy_above_hull_meV_per_atom": 33, "cohesive_energy_eV_per_atom": 5.91, "band_gap_eV": 0.0, "states_at_fermi_level_per_eV_per_atom": 0.2, "unenhanced_sommerfeld_coefficient_mJ_per_K2_per_mol_of_atoms": 0.48, "density_g_per_cm3": 11.57, "volume_Å3_per_atom": 15.76, "magnetic_order": "antiferromagnetic", "kind_of_order_is_decided_in_this_method": true, "net_moment_μB_per_formula_unit": 0.0, "formation_energy_with_spin_orbit_eV_per_atom": -0.797, "band_gap_with_spin_orbit_eV": 0.0, "states_at_fermi_level_with_spin_orbit_per_eV_per_atom": 0.21, "dimensions_of_bonding": 3, "is_polar": false, "nearest_neighbours_Å": {"Mn–Rh": 2.73, "Hf–Rh": 2.75}, "neighbours": {"Hf": "8 Rh at 2.75 Å, 2 Mn at 3.06 Å and 4 Hf at 3.21 Å", "Mn": "8 Rh at 2.73 Å, 2 Hf at 3.06 Å and 4 Mn at 3.21 Å", "Rh": "4 Mn at 2.73 Å, 4 Hf at 2.75 Å and 6 Rh (1 at 3.02, 1 at 3.10 and 4 at 3.21 Å)"}, "lowest_mixture_of_other_formulas": [{"formula": "HfMn2Rh3", "space_group": "P-3m1", "share_of_atoms": 0.75, "formation_energy_eV_per_atom": -0.739, "structure_is_from": "our own calculations"}, {"formula": "HfRh", "space_group": "Cmcm", "share_of_atoms": 0.25, "formation_energy_eV_per_atom": -0.946, "structure_is_by_analogy": true}], "energy_above_that_mixture_meV_per_atom": -4}, "structure": {"cell": {"a": 3.21, "c": 6.12}, "sites": [["Hf", "1a", 0, 0, 0], ["Mn", "1b", 0, 0, 0.5], ["Rh", "2h", 0.5, 0.5, 0.2529]], "relaxed_in": "r²SCAN", "before_relaxation": {"source": "a calculated one from the Open Quantum Materials Database", "space_group": "P4/mmm", "cell": {"a": 3.227, "c": 6.105}, "sites": [["Hf", "1a", 0, 0, 0], ["Mn", "1b", 0, 0, 0.5], ["Rh", "2h", 0.5, 0.5, 0.254]]}}, "notes_on_the_results": {"notes": ["The crystal lies 33 meV per atom above another structure of this formula, one from OQMD in space group P4/mmm too but with its atoms arranged differently. That structure has a formation energy of −0.828 eV per atom and 15.6 Å³ per atom, and is listed with 4 atoms in its primitive cell. On its own mesh of k-points, that structure's gap is zero in r²SCAN.", "It has no gap, as the valence and conduction bands overlap, by at least 0.59 eV.", "With spin–orbit coupling it has no gap, as the valence and conduction bands overlap by at least 0.60 eV. Without it there is none, as they overlap by at least 0.59 eV. The two overlaps come from different k-points, so a change in them needn't all be the coupling's."]}, "run_times": {"relaxation_and_ground_state": ["The learned potential PET-OMat, first guess at the structure, which DFT may not use (4 atoms): 7 s on 4 vCPUs (Intel Xeon).", "r²SCAN single point, 10 runs (spin-polarised): from 7 s (4 atoms, 150 k-points) to 38 s (8 atoms, 400 k-points, light settings) on 4 vCPUs (Intel Xeon), summing to 3.2 min.", "r²SCAN single point, 3 runs (spin-polarised): from 13 s (16 atoms, 196 k-points, light settings) to 29 s (8 atoms, 1,734 k-points) on 16 vCPUs, summing to 57 s.", "r²SCAN relaxation (4 atoms, 576 k-points, spin-polarised, 6 steps): 26 s on 4 vCPUs (Intel Xeon).", "r²SCAN relaxation, 3 runs (spin-polarised): from 18 s (8 atoms, 300 k-points, 10 steps) to 19 s (4 atoms, 3,468 k-points, 2 steps) on 16 vCPUs (Intel Xeon), summing to 56 s.", "r²SCAN single point with band energies, 4 runs (8 atoms, 1,734 k-points, spin-polarised): from 17 s (bands at 168 k-points) to 45 s (bands at 542 k-points) on 16 vCPUs, summing to 2.0 min.", "r²SCAN single point with density of states (8 atoms, 243 k-points, 1,944-point k-mesh for the density of states, spin-polarised): 12 s on 16 vCPUs (Intel Xeon).", "r²SCAN+SOC single point with density of states (8 atoms, 243 k-points, 1,944-point k-mesh for the density of states): 41 s on 16 vCPUs (Intel Xeon).", "r²SCAN+SOC single point with band energies (8 atoms, 243 k-points, bands at 13 k-points): 9 s on 16 vCPUs (AMD EPYC).", "Together these used 94 vCPU-minutes."]}}